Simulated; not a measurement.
{"material": "amorphous Ta₆₃Ga₃₇ oxide", "nominal_atomic_percent": {"Ga": 11.82, "O": 68.05, "Ta": 20.13}, "how_its_cells_were_made": "The learned potential PET-MAD-S 1.6 cooled 6 melts of about 100 atoms (starting temperature 3900 to 4400 K) at 85 to 97 K/ps, with its pressure corrected to DFT's, to 45% of their starting temperature, and then to 300 K in a few ps. VASP, in r²SCAN+rVV10 without spin, then relaxed each glass's atoms and volume at 0 K. Springs kept the hot anions from pairing. So fast a quench leaves more disorder than a real glass has, and the composition may really crystallise or unmix.", "cell": "Number 5 of 6. One cell's values scatter about the glass's.", "atoms_in_the_cell": {"Ga": 11, "O": 69, "Ta": 21}, "structure": {"method": "A learned potential's quench, last relaxed in r²SCAN+rVV10 by our DFT code.", "cubic_cell_side_angstrom": 11.123, "positions_angstrom": {"Ga": [[10.93, 9.41, 9.3], [5.89, 6.23, 5.08], [6.63, 8.57, 3.87], [6.67, 0.21, 5.39], [8.15, 9.24, 1.33], [5.4, 1.39, 8.71], [8.91, 6.25, 3.85], [0.01, 2.47, 9.26], [7.43, 4.82, 9.31], [8.57, 9.62, 6.42], [10.76, 1.0, 3.65]], "O": [[6.11, 1.74, 4.55], [3.75, 10.18, 3.49], [7.6, 9.9, 4.69], [9.68, 3.51, 1.34], [9.26, 9.26, 8.44], [9.6, 1.91, 10.23], [0.28, 6.6, 7.2], [7.19, 1.15, 8.89], [1.92, 11.08, 1.38], [1.13, 2.19, 3.35], [0.5, 7.73, 9.53], [7.66, 4.88, 0.0], [1.81, 3.9, 1.77], [8.98, 4.5, 4.32], [8.05, 0.24, 6.64], [6.14, 4.34, 5.3], [4.98, 4.22, 0.97], [8.18, 2.6, 6.06], [1.14, 4.42, 5.43], [6.08, 6.79, 0.43], [7.53, 7.12, 4.74], [3.44, 1.77, 1.49], [7.04, 8.93, 7.33], [10.83, 1.19, 1.54], [5.41, 6.56, 6.87], [8.33, 8.28, 10.88], [10.16, 5.38, 10.11], [3.96, 7.04, 9.45], [4.55, 10.88, 8.68], [10.2, 9.01, 5.93], [1.98, 8.2, 5.05], [1.63, 5.59, 10.78], [5.51, 0.61, 1.73], [1.36, 8.06, 1.74], [5.91, 8.69, 9.53], [2.17, 5.7, 3.37], [8.44, 11.01, 0.96], [1.22, 2.32, 10.6], [0.39, 4.02, 8.28], [10.4, 1.4, 7.92], [9.74, 8.69, 2.05], [4.02, 3.57, 3.67], [5.0, 8.11, 4.7], [2.79, 2.6, 5.5], [3.87, 4.38, 6.7], [10.99, 10.05, 10.98], [4.75, 2.09, 10.24], [1.82, 2.0, 7.75], [10.99, 0.93, 5.48], [6.58, 8.87, 2.12], [7.2, 2.27, 0.5], [8.99, 1.73, 3.36], [5.15, 2.08, 7.05], [4.12, 9.54, 0.47], [2.41, 5.34, 8.22], [5.18, 10.42, 6.07], [6.9, 3.67, 2.68], [3.65, 8.62, 7.11], [3.5, 6.83, 1.06], [7.88, 6.47, 8.65], [0.2, 10.42, 3.32], [8.4, 3.61, 8.45], [2.46, 10.82, 5.86], [0.78, 10.24, 8.01], [8.26, 6.07, 2.12], [10.94, 5.98, 1.63], [5.58, 6.05, 3.22], [5.6, 4.64, 9.01], [10.57, 6.75, 4.31]], "Ta": [[9.0, 1.62, 0.82], [1.73, 6.13, 1.56], [6.34, 5.31, 1.74], [4.62, 7.76, 11.06], [0.26, 7.63, 5.68], [0.66, 5.94, 9.21], [9.46, 5.2, 0.75], [5.36, 2.35, 0.81], [5.17, 9.43, 7.78], [8.53, 1.87, 7.79], [1.06, 0.5, 6.81], [1.94, 3.8, 6.99], [3.82, 10.87, 1.76], [7.9, 3.04, 4.23], [1.48, 1.99, 1.27], [0.23, 9.55, 1.65], [3.51, 9.3, 5.22], [4.8, 2.98, 5.45], [7.8, 8.21, 9.14], [2.17, 3.8, 3.8], [4.4, 5.69, 8.13]]}}, "density": {"method": "The volume that VASP's r²SCAN+rVV10 gave after the learned potential's quench.", "known_error": "It was 4% from the measured density (root mean square) in 45 oxide glasses and dense films.", "g_per_cm3": 6.84}, "thermal_conductivity": {"method": "Calculated by the harmonic theory of Allen and Feldman, in r²SCAN+rVV10 without spin, by our plane-wave PAW DFT code. That relaxed the cell's atoms again at its volume, to 0.003 eV/Å, and found its force constants by perturbation theory, at 500 eV and Γ. They were interpolated to 4×4×4 wavevectors, with the long-ranged forces of the Born charges. A mode's diffusivity sums its couplings to the others by the heat flux, and we gave that sum's delta function a Gaussian's standard deviation of 1.1 meV, which is four spacings of the lower half of the modes. The modes have Bose–Einstein statistics, and the structure is frozen at every temperature. Anharmonicity, the long free paths of sound waves, any electrons' heat and a film's interfaces are left out.", "known_error": "It usually reads low, and it failed its check on films. For about 55 bulk oxide glasses at room temperature, it gave a median 0.8 of the measured value, and 0.65 to 1.1 for eight in ten. About a quarter of those were measured as diffusivities, which we multiplied by our own heat capacities. For 19 oxide and nitride films the median was 0.8 too, but that range was 0.5 to 1.6, and it predicted the changes between one laboratory's films no better than assuming none. In–Zn and In–Ga–Zn oxides read 0.45 to 0.75, and no oxide of Hf or Zr could be checked. Other temperatures are nearly unchecked, and the cold values can be much lower still, as Si₃N₄'s was at 100 K.", "at_300_k_w_per_m_k": 0.662, "along_x_y_and_z_at_300_k_w_per_m_k": [0.643, 0.665, 0.678], "by_temperature_w_per_m_k": {"100 K": 0.374, "150 K": 0.483, "200 K": 0.56, "250 K": 0.618, "300 K": 0.662, "400 K": 0.722, "500 K": 0.759, "600 K": 0.782}}, "dielectric_response": {"method": "Perturbation theory in r²SCAN+rVV10 by our DFT code, on a shifted 2×2×2 mesh, with the ions' part from the harmonic modes at Γ. One soft mode can dominate that part in a cell.", "known_error": "These weren't themselves checked against measurements. In 356 oxide cells both constants were a median 2% above those of a method in VASP, whose static constant erred by about 25% against measured oxides. That one was 1.6 to 1.8 times too high for five of nine films with much La or Zr, and only 0.4 to 0.6 of the four highest measured constants, those of Nb₂O₅, SrTa₂O₆, LaLuO₃ and a bismuth borate.", "electronic_dielectric_constant": 3.88, "static_dielectric_constant": 14.4, "mean_born_charges_e": {"Ga": 3.32, "O": -2.25, "Ta": 5.64}}, "run_times": ["r²SCAN+rVV10 relaxation, perturbation theory with a field and Allen–Feldman sums in our DFT code (101 atoms): 642 s on 16 vCPUs (AMD EPYC)."]}